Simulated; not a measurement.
{"formula": "K2MoBr4F2", "space_group": "Fmmm", "property": "relaxed structure and formation energy", "method": {"name": "r²SCAN+U+rVV10 (U = 2.7 eV on Mo)", "program": "dft", "known_error": "On oxides and halides with a U in our tests, it missed measured formation enthalpies by 0.03 eV per atom and volumes by 2% on average. Its competing phases and elements may have used any of our builds. Put on one zero, their energies agreed within 0.13 meV per atom in nine of ten, but about one magnetic run in fifty ended in another state."}, "notes": ["The hull is built from a list of measured and predicted phases of these elements, in the same method. Most of those were relaxed by a learned potential and then loosely by DFT, which in a few left the potential's cell as it was.", "The energies of the metals with a U, and of O₂, F₂ and Cl₂, each have a shift that is fitted to measured formation enthalpies.", "In our tests on fluorides of Cr and Co, the method favoured the metal's higher valence by about 0.2 eV per metal atom, which bears on the energy above the hull.", "A label such as Br1 counts that element's sites, in the structure's order.", "The formation energy is relative to bcc K, Mo's fitted energy, solid Br₂ and F₂'s fitted energy.", "Our list of phases has no other structure of this formula, so none was compared.", "Its gap is called direct or indirect in the zone of the magnetic cell, which is twice as large as the crystal's primitive cell and folds its bands.", "r²SCAN+U+rVV10 can choose the wrong magnetic order, or give one to a crystal that really has none."], "caution": "Some of these results are doubtful; see the notes after them.", "structure": {"cell": {"a": 8.658, "b": 10.259, "c": 10.691}, "sites": [["K", "8f", 0.25, 0.25, 0.25], ["Mo", "4a", 0, 0, 0], ["Br", "8h", 0, 0.2499, 0], ["Br", "8i", 0, 0, 0.243], ["F", "8g", 0.2207, 0, 0]], "relaxed_in": "r²SCAN+U+rVV10 (U = 2.7 eV on Mo)", "before_relaxation": {"source": "a calculated one, made by putting other elements into a structure from the Materials Project or the Crystallography Open Database and relaxing it with the learned potential PET-OMat", "space_group": "Fmmm", "cell": {"a": 9.169, "b": 10.704, "c": 10.899}, "sites": [["K", "8f", 0.25, 0.25, 0.25], ["Mo", "4a", 0, 0, 0], ["Br", "8h", 0, 0.2431, 0], ["Br", "8i", 0, 0, 0.2394], ["F", "8g", 0.2117, 0, 0]]}}, "values": {"formation_energy_eV_per_atom": -1.835, "energy_above_hull_meV_per_atom": 27, "band_gap_eV": 1.61, "gap_is_direct": true, "least_direct_gap_eV": 1.61, "density_g_per_cm3": 3.72, "volume_Å3_per_atom": 26.38, "magnetic_order": "antiferromagnetic", "kind_of_order_is_decided_in_this_method": true, "net_moment_μB_per_formula_unit": 0.0, "dimensions_of_bonding": 3, "is_polar": false, "nearest_neighbours_Å": {"Mo–F": 1.91, "Mo–Br": 2.56, "K–Br": 3.36}, "neighbours": {"K": "8 Br (4 at 3.36 and 4 at 3.44 Å) [KBr₈ cube]", "Mo": "2 F at 1.91 Å (180° apart) and 4 Br (2 at 2.56 and 2 at 2.60 Å) [MoF₂Br₄ octahedron]", "Br1": "1 Mo at 2.56 Å and 4 K at 3.44 Å", "Br2": "1 Mo at 2.60 Å and 4 K at 3.36 Å", "F": "1 Mo at 1.91 Å"}, "shortest_distances_of_other_pairs_Å": {"K–F": 3.71}, "lowest_mixture_of_other_formulas": [{"formula": "K2MoBr6", "space_group": "P4/mnc", "share_of_atoms": 0.667, "formation_energy_eV_per_atom": -1.295, "structure_is_from": "our own calculations"}, {"formula": "K2MoF6", "space_group": "P-3m1", "share_of_atoms": 0.333, "formation_energy_eV_per_atom": -2.996, "structure_is_from": "our own calculations"}], "energy_above_that_mixture_meV_per_atom": 27}, "notes_on_the_results": {"notes": ["DFT reaches this structure both by itself and after a learned potential has taken the relaxation's first steps. No distortion of lower symmetry was looked for, except any that an order of spins or orbitals brings, so the crystal may be unstable against one.", "Occupations of the d shells' natural orbitals, out of 1 for each spin, with U = 2.7 eV on Mo: Mo, majority 0.99, 0.98, 0.46, 0.35, 0.25 and minority 0.40, 0.31, 0.19, 0.16, 0.13.", "The electrons with a U may settle in several states, and this is the lowest that a search found in this cell.", "The gap in r²SCAN+U+rVV10 may be too narrow, but a U on Mo or W can also open a gap in a crystal that is really a metal."]}, "run_times": {"relaxation_and_ground_state": ["r²SCAN+U+rVV10 single point, 15 runs: from 9 s (9 atoms, 3×3×3 k-mesh, light settings) to 60 s (18 atoms, 16 k-points, spin-polarised, light settings) on 4 vCPUs (Intel Xeon), summing to 6.5 min.", "r²SCAN+U+rVV10 single point, 4 runs (18 atoms, spin-polarised): from 14 s (96 k-points) to 40 s (16 k-points, light settings) on 16 vCPUs (Intel Xeon), summing to 91 s.", "r²SCAN+U+rVV10 search for the lowest filling of the orbitals, 3 runs (spin-polarised, light settings): from 23 s (18 atoms, 8 k-points) to 7.0 min (9 atoms, 16 k-points) on 4 vCPUs (Intel Xeon), summing to 14 min.", "r²SCAN+U+rVV10 relaxation, 3 runs (spin-polarised): from 9 s (9 atoms, 45 k-points, 7 steps) to 1.7 min (18 atoms, 90 k-points, 2 steps) on 16 vCPUs (Intel Xeon), summing to 2.1 min.", "r²SCAN+U+rVV10 relaxation, 2 runs (9 atoms): 21 s (3×3×3 k-mesh, spin-polarised, 6 steps) and 48 s (45 k-points, 7 steps) on 4 vCPUs (Intel Xeon).", "r²SCAN+U+rVV10 single point with band energies, 3 runs (18 atoms, 96 k-points, spin-polarised): from 13 s (bands at 7 k-points) to 29 s (bands at 43 k-points) on 16 vCPUs (Intel Xeon), summing to 58 s.", "Together these used 2.7 vCPU-hours."]}}